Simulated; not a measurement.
{"formula": "Pr2O3", "space_group": "P-3m1", "property": "relaxed structure and ground state", "method": {"name": "B3LYP", "program": "our DFT code", "in_general": "The crystal is relaxed with density functional theory in our DFT code, a plane-wave PAW code, using B3LYP, a hybrid functional that was fitted to molecules, with a fifth of exact exchange, with spin. DFT starts from a learned potential's guess (PET-MAD or PET-OMat) where that lies near the starting structure, and from the starting structure too where the guess goes far. A few collinear magnetic orders are tried wherever a moment survives, and the relaxation keeps the starting symmetry unless such an order lowers it. All this is at 0 K, for perfectly ordered crystals, without zero-point energy, spin–orbit coupling, a Hubbard U or long-range dispersion forces. Here r²SCAN relaxes each crystal first and searches its magnetic orders. B3LYP then relaxes it again on a coarser k-mesh, and its energy is corrected to the usual mesh by the change that r²SCAN shows between the two. In HSE06, where we tested it, that leaves an error of about 2 meV per atom in an insulator, and up to 20 in a metal. Where both functionals give a crystal no moments and a gap of over 0.15 eV, and r²SCAN shows that the coarser mesh displaces its structure, that is corrected in the same way.", "caveats": ["Holding 4f in the core can leave false steps in formation energy against La and Lu, which keep it in the valence. We haven't measured them in B3LYP. A frozen 4f shell overstates the lanthanides' contraction. In our r²SCAN tests against measured cells, insulators' volumes were typically 2% too large with Pr or Nd and 1 to 2% too small with Dy to Tm, against 0.5% too large with Y, La or Lu.", "A structure of 1926 has it in P321. This is the accepted one, in P-3m1.", "Our PAW files hold the 4f electrons of Pr in the core, as those of a trivalent ion, so its 4f moments and levels are left out unless a method treats that shell by name."]}, "notes": ["Pr is calculated as trivalent, with its 4f electrons held in the core, so their moment and levels are left out. Its PAW file is pslibrary's, regenerated by Quantum ESPRESSO 7.5's atomic code with an added f projector that was set by agreement with VASP.", "Holding 4f in the core can leave false steps in formation energy against La and Lu, which keep it in the valence. We haven't measured them in B3LYP. A frozen 4f shell overstates the lanthanides' contraction. In our r²SCAN tests against measured cells, insulators' volumes were typically 2% too large with Pr or Nd and 1 to 2% too small with Dy to Tm, against 0.5% too large with Y, La or Lu."], "values": {"volume_Å3_per_atom": 16.46, "density_g_per_cm3": 6.66, "formation_energy_eV_per_atom": -3.566, "band_gap_eV": 5.54, "least_direct_gap_eV": 5.94, "magnetic_order_without_4f_moments": "none"}, "structure": {"cell": {"a": 3.912, "c": 6.208}, "sites": [["Pr", "2d", "1/3", "2/3", 0.2495], ["O", "1a", 0, 0, 0], ["O", "2d", "1/3", "2/3", 0.6443]], "relaxed_in": "B3LYP", "starting_structure": "a calculated one from the Materials Project", "before_relaxation": {"space_group": "P-3m1", "cell": {"a": 3.889, "c": 6.059}, "sites": [["Pr", "2d", "1/3", "2/3", 0.2472], ["O", "1a", 0, 0, 0], ["O", "2d", "1/3", "2/3", 0.6455]]}}, "notes_on_the_results": {"notes": ["Relaxed Pr₂O₃: space group P-3m1, 5 atoms in the primitive cell, 16.46 Å³ per atom, 6.66 g/cm³", "Neighbours: Pr has 7 O (3 at 2.35, 1 at 2.45 and 3 at 2.74 Å). O1 has 6 Pr at 2.74 Å. O2 has 4 Pr (3 at 2.35 and 1 at 2.45 Å). The shortest Pr–Pr distance is 3.83 Å.", "Formation energy: −3.566 eV per atom, from double hcp Pr (space group P6_3/mmc) and O₂ molecules.", "Magnetism: no moments. Pr's 4f moment is left out, since its 4f electrons are held in the core.", "r²SCAN had relaxed the crystal to 16.00 Å³ per atom.", "Band gap (B3LYP): 5.54 eV, indirect, from Γ to K. The least direct gap is 5.94 eV, at K. On this structure r²SCAN's gap is 4.13 eV, and its least direct gap is 4.51 eV."]}, "run_times": {"this_calculation": ["Our DFT code, r²SCAN single point, 4 runs (5 atoms): from 1 s (48 k-points) to 7 s (576 k-points) on 4 vCPUs, summing to 16 s.", "Our DFT code, r²SCAN relaxation (5 atoms, 144 k-points, 7 steps): 11 s on 4 vCPUs (AMD EPYC).", "Our DFT code, B3LYP relaxation (5 atoms, 48 k-points, 7 steps): 29 s on 16 vCPUs (AMD EPYC).", "Our DFT code, r²SCAN single point with band energies, 2 runs (5 atoms, 144 k-points): 2 s (bands at 8 k-points) and 4 s (bands at 100 k-points) on 4 vCPUs (AMD EPYC).", "Our DFT code, B3LYP single point with band energies (5 atoms, 75 k-points, bands at 5 k-points): 13 s on 16 vCPUs (AMD EPYC).", "Together these used 13 vCPU-minutes."]}}